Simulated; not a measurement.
{"formula": "Ga2Br2Cl", "space_group": "P-1", "property": "Bader charges", "method": {"name": "r²SCAN+rVV10, with Bader's analysis of the density", "program": "our DFT code", "known_error": "In our tests on over 100 crystals, our DFT code's and VASP's mean charges of an element differed by 0.01 e in the median, and by about 0.3 e at most, in perchlorates, where our DFT code's match a calculation with all the electrons."}, "notes": ["Sites are numbered by element in the order of the structure's list, and are given only where an element's atoms differ by 0.05 e or more.", "A Bader charge is not an oxidation state: in a salt it's usually smaller, and in an alloy it also counts how the atoms share the space.", "Our own script averages the atoms' charges, and gives any maximum of the density on a bond between two like atoms of a non-metal or metalloid to those atoms.", "The remaining notes are on the crystal's structure and ground state.", "The gap of a halide in r²SCAN+rVV10 is typically 25 to 35% too narrow, by our tests."], "caution": "The crystal's structure or ground state is in some doubt; see the notes after the results.", "values": {"mean_charges_e": {"Ga": 0.83, "Br": -0.53, "Cl": -0.59}, "charges_of_unlike_sites_e": {"Ga1": 0.91, "Ga2": 0.75, "Br1": -0.5, "Br2": -0.57}, "mean_basin_volumes_Å3": {"Ga": 17.3, "Br": 36.1, "Cl": 29.9}}, "structure": {"cell": {"a": 5.979, "b": 7.539, "c": 7.093, "alpha": 69.32, "beta": 68.42, "gamma": 79.12}, "sites": [["Ga", "2i", 0.0454, 0.2589, 0.5055], ["Ga", "2i", 0.1162, 0.007, 0.814], ["Br", "2i", 0.3048, 0.5274, 0.3214], ["Br", "2i", 0.5402, -0.0238, 0.751], ["Cl", "2i", 0.0823, 0.7112, 0.7776]], "relaxed_in": "r²SCAN+rVV10", "starting_structure": "a calculated one from the Alexandria database"}, "ground_state": {"method": "r²SCAN+rVV10", "program": "our DFT code", "energy_above_hull_meV_per_atom": 18, "magnetic_order": "none"}, "notes_on_the_results": {"notes": ["The remaining notes are on the crystal's structure and ground state.", "The crystal's relaxation moved far from the starting structure."]}, "run_times": {"this_property": ["Our DFT code, r²SCAN+rVV10 single point with Bader charges (10 atoms, 175 k-points): 14 s on 16 vCPUs (Intel Xeon)."]}}